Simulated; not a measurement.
{"material": "amorphous Al₉₃Si₇ oxide", "nominal_atomic_percent": {"Al": 36.69, "O": 60.55, "Si": 2.76}, "how_its_cells_were_made": "The learned potential PET-MAD-S 1.6 cooled 6 melts of about 99 atoms (starting temperature 3100 to 3400 K) at 69 to 75 K/ps, with its pressure corrected to DFT's, to 45% of their starting temperature, and then to 300 K in a few ps. VASP, in r²SCAN+rVV10 without spin, then relaxed each glass's atoms and volume at 0 K. Springs kept the hot anions from pairing. So fast a quench leaves more disorder than a real glass has, and the composition may really crystallise or unmix.", "cells": 6, "density": {"method": "The volume that VASP's r²SCAN+rVV10 gave after the learned potential's quench.", "known_error": "It was 4% from the measured density (root mean square) in 45 oxide glasses and dense films.", "g_per_cm3": 3.18}, "thermal_conductivity": {"method": "Calculated by the harmonic theory of Allen and Feldman, in r²SCAN+rVV10 without spin, by our plane-wave PAW DFT code. That relaxed each cell's atoms again at its volume, to 0.003 eV/Å, and found its force constants by perturbation theory, at 500 eV and Γ. They were interpolated to 4×4×4 wavevectors, with the long-ranged forces of the Born charges. A mode's diffusivity sums its couplings to the others by the heat flux, and we gave that sum's delta function a Gaussian's standard deviation of 1.5 to 1.6 meV, which is four spacings of the lower half of the modes. The modes have Bose–Einstein statistics, and the structure is frozen at every temperature. Anharmonicity, the long free paths of sound waves, any electrons' heat and a film's interfaces are left out.", "known_error": "It usually reads low, and it failed its check on films. For about 55 bulk oxide glasses at room temperature, it gave a median 0.8 of the measured value, and 0.65 to 1.1 for eight in ten. About a quarter of those were measured as diffusivities, which we multiplied by our own heat capacities. For 19 oxide and nitride films the median was 0.8 too, but that range was 0.5 to 1.6, and it predicted the changes between one laboratory's films no better than assuming none. In–Zn and In–Ga–Zn oxides read 0.45 to 0.75, and no oxide of Hf or Zr could be checked. Other temperatures are nearly unchecked, and the cold values can be much lower still, as Si₃N₄'s was at 100 K.", "numerical_tests": "In tests on three to fourteen oxide cells each, other k-points, a higher cutoff or HSE06 moved the value at 300 K by under 2%. Twice the atoms moved Al₂O₃'s by 2%, and SiO₂'s by −1 ± 8%. VASP's force constants, with our own sum, agreed within 3% in two cells.", "cautions": ["Some of these results are doubtful; see the notes after them."], "at_300_k_w_per_m_k": 1.54, "its_standard_error_over_the_cells": 0.03, "by_cell_at_300_k_w_per_m_k": {"1": 1.58, "2": 1.59, "3": 1.58, "4": 1.61, "5": 1.45, "6": 1.46}, "thermal_diffusivity_at_300_k_mm2_per_s": 0.623, "by_temperature_w_per_m_k": {"100 K": 0.559, "150 K": 0.909, "200 K": 1.19, "250 K": 1.39, "300 K": 1.54, "400 K": 1.74, "500 K": 1.86, "600 K": 1.93}, "notes_on_the_results": {"cautions": ["In cells 3, 4 and 6, halving or doubling the Gaussian changes the value at 100 K by 11 to 13%."]}}, "minimum_thermal_conductivity": {"method": "Cahill and Pohl's formula, for comparison, with the speeds of sound from Voigt's averages of VASP's r²SCAN+rVV10 elastic constants. For those a learned potential proposed how the ions follow a strain.", "known_error": "For about 75 oxides and nitrides, the value at 300 K was a median 1.0 times the measured one, and 0.7 to 1.6 for eight in ten. Such cells' Young's moduli average about a fifth under the measured ones, so the speeds are probably a tenth low.", "longitudinal_and_transverse_speeds_km_per_s": [8.01, 4.44], "at_300_k_w_per_m_k": 1.4, "at_high_temperature_w_per_m_k": 1.9}, "thermodynamics": {"method": "Our harmonic sums over the same r²SCAN+rVV10 modes of our DFT code, at constant volume.", "known_error": "They weren't checked against measurements. They leave out anharmonicity, expansion, the glass transition and the configurational entropy.", "heat_capacity_j_per_g_k": {"100 K": 0.213, "150 K": 0.387, "200 K": 0.544, "250 K": 0.675, "300 K": 0.779, "400 K": 0.923, "500 K": 1.01, "600 K": 1.07}, "vibrational_entropy_at_300_k_j_per_k_and_mole_of_atoms": 12.8, "zero_point_energy_mev_per_atom": 92.6}, "vibrations": {"method": "Our sums over the same harmonic r²SCAN+rVV10 modes and Allen–Feldman diffusivities of our DFT code, with the cells pooled. A participation ratio is 1 where all atoms share a mode's energy equally.", "known_error": "They weren't checked against measurements. In four cells of various glasses, VASP's wavenumbers agreed within about 5 cm⁻¹ (root mean square). So small a cell describes the lowest band poorly, and overstates a localised mode's participation ratio.", "columns": ["per cent of the modes", "their mean diffusivity in mm²/s", "per cent of the conductivity at 300 K", "their mean participation ratio at Γ", "per cent of the infrared intensity at Γ, by the Born charges of every cell"], "by_wavenumber_per_cm": {"0 to 100": [2.1, 1.46, 7.7, 0.32, 0.4], "100 to 200": [9.6, 0.818, 18.9, 0.49, 1.8], "200 to 300": [14.1, 0.714, 22.5, 0.5, 4.3], "300 to 400": [14.8, 0.653, 19.4, 0.5, 9.5], "400 to 500": [12.7, 0.59, 13.0, 0.49, 11.8], "500 to 600": [11.8, 0.506, 8.8, 0.46, 14.7], "600 to 700": [11.2, 0.367, 4.9, 0.4, 20.5], "700 to 800": [9.8, 0.272, 2.5, 0.3, 16.8], "800 to 900": [7.4, 0.266, 1.5, 0.22, 11.4], "900 to 1000": [4.6, 0.227, 0.6, 0.13, 5.2], "1000 to 1100": [1.4, 0.129, 0.1, 0.05, 2.7], "1100 to 1200": [0.6, 0.049, 0.0, 0.03, 1.0]}}, "dielectric_response": {"method": "Perturbation theory in r²SCAN+rVV10 by our DFT code, on a shifted 2×2×2 mesh, with the ions' part from the harmonic modes at Γ. One soft mode can dominate that part in a cell, so these are medians over every cell.", "known_error": "These weren't themselves checked against measurements. In 356 oxide cells both constants were a median 2% above those of a method in VASP, whose static constant erred by about 25% against measured oxides. That one was 1.6 to 1.8 times too high for five of nine films with much La or Zr, and only 0.4 to 0.6 of the four highest measured constants, those of Nb₂O₅, SrTa₂O₆, LaLuO₃ and a bismuth borate.", "electronic_dielectric_constant": 2.82, "static_dielectric_constant": 8.67, "mean_born_charges_e": {"Al": 2.8, "O": -1.84, "Si": 3.18}}, "run_times": ["r²SCAN+rVV10 relaxation, perturbation theory with a field and Allen–Feldman sums in our DFT code, 6 runs (99 to 101 atoms): 320 to 356 s each on 16 vCPUs (AMD EPYC)."]}